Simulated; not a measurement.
{"formula": "Na2FeInO4", "space_group": "P2/m", "property": "effective masses", "method": {"name": "r²SCAN+U without spin–orbit coupling or phonons, as the bare bands' conductivity masses, averaged over each edge's carriers at 300 K", "program": "The DFT code and BoltzTraP2 26.3.1", "known_error": "We have no test on magnets, whose masses depend strongly on the functional and the U."}, "notes": ["A carrier's mass is the harmonic mean over directions.", "The distance to the next band is the least at one k-point, among the states within 0.1 eV of the edge.", "Spin–orbit coupling on its heavy atoms can change the masses markedly.", "The moments are held in their order, which a real crystal may have lost at 300 K. Another order, even of nearly the same energy, can halve or double a heavy mass.", "Values are capped at 50 mₑ. A heavier mass is only rough, and the interpolation's noise can make it far too light.", "These masses can depend strongly on the U, and with the same U two codes differed by a quarter in one of our tests. Real carriers in such a crystal may hop as small polarons, which are left out.", "The remaining notes are on the crystal's structure and ground state.", "In our tests on oxides, the gap in r²SCAN with a U missed measured ones by 0.5 eV on average, and was about as often too wide as too narrow.", "r²SCAN+U can choose the wrong magnetic order, or give one to a crystal that really has none."], "caution": "The crystal's structure or ground state is in some doubt; see the notes after the results.", "values": {"electron_mass_mₑ": 2.5, "electron_masses_by_direction_mₑ": {"along b": 0.83, "along [101]": "over 50", "at 2° from [10−1]": "over 50"}, "electron_density_of_states_mass_mₑ": 7.1, "effective_density_of_conduction_states_at_300_K_per_cm3": 4.8e+20, "distance_to_the_next_conduction_band_of_its_spin_eV": 0.4, "hole_mass_mₑ": 1.9, "hole_masses_by_direction_mₑ": {"along b": 0.64, "along [101]": "over 50", "at 2° from [10−1]": "over 50"}, "hole_density_of_states_mass_mₑ": 6.3, "effective_density_of_valence_states_at_300_K_per_cm3": 4e+20, "distance_to_the_next_valence_band_of_its_spin_eV": 0.22}, "structure": {"cell": {"a": 5.449, "b": 3.137, "c": 5.69, "beta": 108.66}, "sites": [["Na", "1a", 0, 0, 0], ["Na", "1e", 0.5, 0.5, 0], ["Fe", "1f", 0, 0.5, 0.5], ["In", "1g", 0.5, 0, 0.5], ["O", "2m", 0.2227, 0, 0.7061], ["O", "2n", 0.2488, 0.5, 0.2898]], "relaxed_in": "r²SCAN+U (U = 2.5 eV on Fe)", "starting_structure": "a calculated one from the Alexandria database"}, "ground_state": {"method": "r²SCAN+U", "program": "dft", "energy_above_hull_meV_per_atom": 26, "magnetic_order": "antiferromagnetic"}, "notes_on_the_results": {"notes": ["Electrons: 0.83 mₑ along b, 95 along [101] and 1100 at 2° from [10−1], with a harmonic mean of 2.46. Their density-of-states mass, with all bands and valleys, is 7.12 mₑ. At the edge's own wavevector, the next band of its spin lies 0.45 eV higher. Among the states within 0.1 eV of the edge, that vertical distance falls to about 0.40 eV.", "Holes: 0.64 mₑ along b, 95 along [101] and 2100 at 2° from [10−1], with a harmonic mean of 1.91. Their density-of-states mass, with all bands and valleys, is 6.30 mₑ. At the edge's own wavevector, the next band of its spin lies 0.41 eV lower. Among the states within 0.1 eV of the edge, that vertical distance falls to about 0.22 eV.", "The magnetic cell is twice as large as the crystal's primitive cell. That folds the bands, so the next band can be the same one, brought from another wavevector.", "The remaining notes are on the crystal's structure and ground state.", "In rougher runs, whose k-points may differ, another magnetic order lies only 3.0 meV per Fe above the one that is given, and has a gap in r²SCAN+U that is about 0.4 eV wider."]}, "run_times": {"this_property": ["r²SCAN+U single point with band energies, 5 runs (16 atoms, 192 k-points, spin-polarised): from 17 s (bands at 84 k-points) to 49 s (bands at 320 k-points) on 16 vCPUs (Intel Xeon), summing to 3.0 min.", "BoltzTraP2, band interpolation and Boltzmann transport (16 atoms, 12 bands, 589 irreducible k-points): 13 s on 4 vCPUs (AMD EPYC).", "Together these used 48 vCPU-minutes."]}}